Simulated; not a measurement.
{"formula": "LuFe2", "space_group": "Fd-3m", "property": "surface energy and work function", "of": {"face": "(1 0 0)", "terminations": ["Lu, with 2 Fe at 0.90 Å beneath it as cut", "2 Fe, with Lu at 0.90 Å beneath it as cut"]}, "method": {"name": "r²SCAN on a slab", "program": "dft", "known_error": "In our r²SCAN tests on four faces of Fe and Ni, work functions were 0.25 to 1.0 eV too low, and Fe's mean surface energy matched measurement; other magnets' are untested."}, "notes": ["The slab was started in the crystal's magnetic order, and no other was tried at the face.", "The surface stress is rough: in our test on one face of a metal, it went from 0.8 to 1.9 N/m with the mesh and the thickness.", "The moments are sizes, for each element's outermost atoms, however deep those lie. Each is within a sphere whose radius is about 0.4 of its atom's shortest bond, so a change in that bond at the face changes the value by that alone.", "The cut breaks 38.4 Lu–Fe (2.99 Å), 15.4 Fe–Fe (2.55 Å) and 7.7 Lu–Lu (3.12 Å) bonds per nm², for the two new faces together.", "The slab's two sides differ, so its energy and stress are their means, and any pair of numbers is in the order of the terminations.", "The slab is bare and stoichiometric. A learned potential (PET-OMat) chose its cut and starting positions, from which r²SCAN relaxed it, with its middle held. A reconstruction may have been missed, and no other thickness was tried.", "The remaining notes are on the crystal's structure and ground state.", "r²SCAN puts the magnetic metals Cr, Fe and Co too low in energy beside many of their compounds, so one that has been made can seem unstable, most of all where that element is among its competing phases.", "r²SCAN can give a metal moments that are too large, or that the real one lacks, and can choose the wrong order."], "structure": {"origin_choice": 2, "cell": {"a": 7.214}, "sites": [["Lu", "8a", 0.125, 0.125, 0.125], ["Fe", "16d", 0.5, 0.5, 0.5]], "relaxed_in": "r²SCAN", "starting_structure": "a calculated one from the Materials Project", "slab": {"atoms": 18, "thickness_A": 10.8, "surface_cell": {"a": 5.1, "b": 5.1, "gamma": 90.0}}}, "values": {"mean_surface_energy_J_per_m2": 1.82, "work_function_eV": [3.05, 3.79], "mean_tensile_surface_stress_averaged_over_directions_N_per_m": 1.0, "outer_atoms_move_out_from_slab_middle_A": [{"Lu": 0.04}, {"Fe": -0.2}], "moment_within_spheres_of_topmost_atoms_μB": [{"Lu": 0.29, "Fe": 2.79}, {"Lu": 0.32, "Fe": 2.83}], "their_moment_within_spheres_in_the_crystal_μB": [{"Lu": 0.47, "Fe": 2.51}, {"Lu": 0.47, "Fe": 2.51}]}, "ground_state": {"method": "r²SCAN", "program": "dft", "energy_above_hull_meV_per_atom": 5, "magnetic_order": "ferromagnetic"}, "notes_on_the_results": {"notes": ["Another cut of this face gives 1.73 J/m²."]}, "run_times": {"this_property": ["The learned potential PET-OMat, first guess at the structure, which DFT may not use (6 atoms): 8 s on 4 vCPUs (AMD EPYC).", "The learned potential PET-OMat, screening and relaxations of candidate slabs, 3 runs (at most 96 atoms): from 58 s (1 face) to 3.5 min (7 faces) on 16 vCPUs (AMD EPYC), summing to 5.5 min.", "r²SCAN relaxation in a fixed cell, 7 runs (spin-polarised, cell with vacuum): from 47 s (18 atoms, 64 k-points, 4 steps) to 7.3 min (60 atoms, 20 k-points, 5 steps) on 16 vCPUs (AMD EPYC), summing to 22 min.", "r²SCAN single point, 11 runs (spin-polarised): from 33 s (18 atoms, 121 k-points, cell with vacuum) to 7.4 min (60 atoms, 48 k-points, cell with vacuum) on 16 vCPUs (AMD EPYC), summing to 34 min.", "r²SCAN single point, 3 runs (6 atoms, spin-polarised): from 2.1 min (1,936 k-points) to 4.0 min (2,288 k-points) on 4 vCPUs (Intel Xeon), summing to 8.2 min.", "Together these used 17 vCPU-hours.", "These runs were for 7 cuts of its faces together."]}}